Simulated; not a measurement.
{"formula": "KAuTe", "space_group": "P6_3/mmc", "property": "electric field gradients and quadrupole couplings", "method": {"name": "r²SCAN+rVV10", "program": "dft", "known_error": "These runs use's own PAW data, which differ from the ground state's."}, "notes": ["The gradients are for atoms at rest. Vzz is the tensor's principal value of largest size. A coupling is the size of eQVzz/h, for the isotope's tabulated quadrupole moment Q (Stone, IAEA, INDC(NDS)-0833, 2021).", "Spin–orbit coupling is left out, which can move the gradients at and beside Au and Te. In our tests it moved some heavy elements' by next to nothing, and Bi's in Bi₂Se₃ by over half."], "caution": "Some of these results are doubtful; see the notes after them.", "structure": {"cell": {"a": 4.696, "c": 9.538}, "sites": [["K", "2a", 0, 0, 0], ["Au", "2c", "1/3", "2/3", 0.25], ["Te", "2d", "1/3", "2/3", 0.75]], "relaxed_in": "r²SCAN+rVV10", "starting_structure": "a measured one from the Crystallography Open Database"}, "values": {"sites": {"K": {"Vzz_1e21_V_per_m2": -0.27, "asymmetry": 0.0, "isotope": "39K", "quadrupole_coupling_size_MHz": 0.396, "highest_NQR_line_MHz": 0.198}, "Au": {"Vzz_1e21_V_per_m2": 38.6, "asymmetry": 0.0, "Vzz_axis": "along c", "isotope": "197Au", "quadrupole_coupling_size_MHz": 510, "highest_NQR_line_MHz": 255}, "Te": {"Vzz_1e21_V_per_m2": -39.8, "asymmetry": 0.0}}}, "ground_state": {"method": "r²SCAN+rVV10", "program": "dft", "energy_above_hull_meV_per_atom": 0, "magnetic_order": "none"}, "notes_on_the_results": {"notes": ["By Löwdin's projections in the DFT code, Au's d orbitals hold 9.81 electrons, and dxy + dx²−y² − (dxz + dyz)/2 − dz² is −0.04, with z along the axis of Vzz. These counts move charge from anions to cations, so they compare only between sites with like neighbours, and to about 0.03 electron. A positive imbalance makes Vzz more positive, but uneven p orbitals, which aren't counted, often outweigh it.", "The gradient at Au is less sure than the known error says. Those of linear gold(I) were 11 to 38% too small, and those of square-planar gold(III) up to 1.9 mm/s off, most of all where the measured one is near zero.", "At K and Te, a coarser mesh of k-points may change the gradient by up to a quarter, or by 0.04 × 10²¹ V/m² where it is small.", "The remaining notes are on the crystal's structure and ground state.", "The ground state's bands, in r²SCAN+rVV10, touch or overlap only slightly, and that functional can close a real gap."]}, "run_times": {"this_property": ["r²SCAN+rVV10 single point with electric field gradients (6 atoms, 2,700 k-points): 45 s on 4 vCPUs (Intel Xeon).", "r²SCAN+rVV10 single point with electric field gradients on a coarser k-mesh as a check (6 atoms, 1,372 k-points): 24 s on 4 vCPUs (Intel Xeon).", "r²SCAN+rVV10 single point (6 atoms, 726 k-points): 20 s on 4 vCPUs (AMD EPYC).", "Together these used 5.9 vCPU-minutes."]}}